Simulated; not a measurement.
{"formula": "HfCo7", "space_group": "P4/mmm", "property": "Bader charges", "method": {"name": "r²SCAN, with Bader's analysis of the density", "program": "our DFT code", "known_error": "In our tests on over 100 crystals, our DFT code's and VASP's mean charges of an element differed by 0.01 e in the median, and by about 0.3 e at most, in perchlorates, where our DFT code's match a calculation with all the electrons."}, "notes": ["Sites are numbered by element in the order of the structure's list, and are given only where an element's atoms differ by 0.05 e or more.", "A Bader charge is not an oxidation state: in a salt it's usually smaller, and in an alloy it also counts how the atoms share the space.", "Our own script averages the atoms' charges, and gives any maximum of the density on a bond between two like atoms of a non-metal or metalloid to those atoms.", "Electrons between the atoms, as in an electride, count as an atom's unless the density has a maximum there.", "The values leave out spin–orbit coupling.", "The remaining notes are on the crystal's structure and ground state.", "r²SCAN puts the magnetic metals Cr, Fe and Co too low in energy beside many of their compounds, so one that has been made can seem unstable, most of all where that element is among its competing phases.", "r²SCAN can give a metal moments that are too large, or that the real one lacks, and can choose the wrong order."], "values": {"mean_charges_e": {"Hf": 1.45, "Co": -0.21}, "charges_of_unlike_sites_e": {"Co1": 0.08, "Co2": -0.23, "Co3": -0.27}, "mean_basin_volumes_Å3": {"Hf": 12.1, "Co": 11.8}}, "structure": {"cell": {"a": 5.158, "c": 3.57}, "sites": [["Hf", "1a", 0, 0, 0], ["Co", "1c", 0.5, 0.5, 0], ["Co", "2f", 0, 0.5, 0], ["Co", "4k", 0.2664, 0.2664, 0.5]], "relaxed_in": "r²SCAN", "starting_structure": "a calculated one from the Alexandria database"}, "ground_state": {"method": "r²SCAN", "program": "our DFT code", "energy_above_hull_meV_per_atom": 126, "magnetic_order": "ferromagnetic"}, "run_times": {"this_property": ["Our DFT code, r²SCAN single point with Bader charges (8 atoms, 882 k-points, spin-polarised): 2.9 min on 4 vCPUs (Intel Xeon)."]}}